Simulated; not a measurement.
{"formula": "Na3TlAs2", "space_group": "Ibam", "property": "effective masses", "method": {"name": "r²SCAN+rVV10 without spin–orbit coupling or phonons, as the bare bands' conductivity masses, averaged over each edge's carriers at 300 K", "program": "The DFT code and BoltzTraP2 26.3.1", "known_error": "In our tests against HSE06 with spin–orbit coupling, r²SCAN's mean masses were 8% off for the electrons of 12 semiconductors and 13% off for the holes of nine, which were mostly too light."}, "notes": ["A carrier's mass is the harmonic mean over directions.", "The distance to the next band is the least at one k-point, among the states within 0.1 eV of the edge.", "Coordinates of k are in the reciprocal axes of the conventional cell.", "The remaining notes are on the crystal's structure and ground state.", "The gap in r²SCAN+rVV10 is typically 20 to 30% too narrow, by our tests."], "structure": {"cell": {"a": 6.755, "b": 13.457, "c": 7.458}, "sites": [["Na", "4a", 0, 0, 0.25], ["Na", "8g", 0, 0.2593, 0.25], ["Tl", "4d", 0.5, 0, 0], ["As", "8j", 0.2383, 0.132, 0]], "relaxed_in": "r²SCAN+rVV10", "starting_structure": "a calculated one from the Alexandria database"}, "values": {"electron_mass_mₑ": 0.23, "electron_masses_by_direction_mₑ": {"along a": 0.21, "along b": 0.22, "along c": 0.25}, "electron_density_of_states_mass_mₑ": 0.22, "effective_density_of_conduction_states_at_300_K_per_cm3": 2.5e+18, "conduction_bottom_at": "Γ", "distance_to_the_next_conduction_band_eV": 0.12, "hole_mass_mₑ": 1.3, "hole_masses_by_direction_mₑ": {"along b": 1.1, "along a": 1.2, "along c": 1.6}, "hole_density_of_states_mass_mₑ": 3.3, "effective_density_of_valence_states_at_300_K_per_cm3": 1.5e+20, "valence_top_at": "near k = (0.51, 0, 0.39)", "distance_to_the_next_valence_band_eV": 0.0}, "ground_state": {"method": "r²SCAN+rVV10", "program": "dft", "energy_above_hull_meV_per_atom": 55, "magnetic_order": "none"}, "notes_on_the_results": {"notes": ["The remaining notes are on the crystal's structure and ground state.", "Another structure of this formula, one built by analogy with a form of Na₃AlAs₂, in space group Ibam too but with its atoms arranged differently, lies 7 meV per atom below the crystal."]}, "run_times": {"this_property": ["r²SCAN+rVV10 single point with band energies, 6 runs (12 atoms, 32 k-points): from 5 s (bands at 32 k-points) to 23 s (bands at 320 k-points) on 16 vCPUs (Intel Xeon), summing to 1.8 min.", "r²SCAN+rVV10 single point with band energies (12 atoms, 32 k-points, bands at 1 k-point): 13 s on 4 vCPUs (Intel Xeon).", "BoltzTraP2, band interpolation and Boltzmann transport (12 atoms, 6 bands, 584 irreducible k-points): 13 s on 4 vCPUs (Intel Xeon).", "Together these used 30 vCPU-minutes."]}}